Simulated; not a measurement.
{"series": "Core levels after a step on α-cristobalite SiO₂(101) with 4.9 single silanols per nm²: first GaL₃ binds at O–H and loses L as HL; and in this step O₃ enters a C–H bond of the grafted group's L", "what_changes": "the ligand L", "about": "These values are gathered from the members' own records, and the series may have further members that aren't given here. A pair of members is compared in the methods that have both. The methods disagree on it if two put it in opposite orders, each by more than any stated margin, and it's otherwise too close to tell if one is within that margin. Signs are counted likewise. A percentage is null where the mean size is within the margin. Agreement between methods doesn't show that they're right.", "quantities": [{"quantity": "Ga 2p3/2 binding energy from the clean face's vacuum level, in eV", "methods_and_checks": ["Plane-wave PAW DFT in VASP 6.6.1, as the difference of total energies with and without a core hole, corrected on a surface for the hole's periodic images. Each functional takes the same structure, which r²SCAN+rVV10 in our DFT code relaxed, mostly from a learned potential's proposal. Each element's binding energies are tied to one measured line, so the functionals' agreement on their size shows little, and it's their changes between members that test them. The runs have a frozen core, and on our test molecules r²SCAN's 2p shifts of Al, Si, P and S were on average 6 to 7% larger than all-electron PySCF's, by up to 0.6 eV, and some metals' were off by as large a share or more. A small shift whose initial- and final-state parts nearly cancel can be off by a larger one. A member with unlike atoms of an element gives the sort that its note names. Unless the quantity names an element, that atom can be of another element from one member to the next, as the one that binds comes first. Outside metals each face has its own zero, its vacuum level, so a change of binding energy between faces includes that of their potentials, and spectra wouldn't show it as it stands. Members can differ in their site and coverage, and their own records have the known errors."], "members": [{"member": "Et", "note": "2p3/2 of Ga in C4H10GaO3, bonded to 2 C, and to O of the surface; its sort is unchecked against measurements", "r²SCAN": 1122.9, "HSE06": 1122.95, "PBEsol": 1122.71}, {"member": "Me", "note": "2p3/2 of Ga in C2H6GaO3, bonded to 2 C, and to 2 O of the surface; its sort is unchecked against measurements", "r²SCAN": 1123.34, "HSE06": 1123.39, "PBEsol": 1123.16}], "agreement": {"margin": 0.1, "all methods": {"on_each_member's_sign": {"agree": 2, "disagree": 0}, "on_each_pair's_order": {"agree": 1, "disagree": 0}}, "HSE06 against r²SCAN": {"on_each_member's_sign": {"agree": 2, "disagree": 0}, "on_each_pair's_order": {"agree": 1, "disagree": 0}, "mean_difference": 0.05, "mean_absolute_difference_as_percent_of_the_mean_size": 0.0, "mean_absolute_difference_in_changes_between_members_as_percent_of_their_mean_size": 0.0}, "PBEsol against r²SCAN": {"on_each_member's_sign": {"agree": 2, "disagree": 0}, "on_each_pair's_order": {"agree": 1, "disagree": 0}, "mean_difference": -0.185, "mean_absolute_difference_as_percent_of_the_mean_size": 0.0, "mean_absolute_difference_in_changes_between_members_as_percent_of_their_mean_size": 2.3}}}, {"quantity": "O 1s binding energy from the clean face's vacuum level, in eV", "methods_and_checks": ["Plane-wave PAW DFT in VASP 6.6.1, as the difference of total energies with and without a core hole, corrected on a surface for the hole's periodic images. Each functional takes the same structure, which r²SCAN+rVV10 in our DFT code relaxed, mostly from a learned potential's proposal. Each element's binding energies are tied to one measured line, so the functionals' agreement on their size shows little, and it's their changes between members that test them. The runs have a frozen core, and on our test molecules r²SCAN's 2p shifts of Al, Si, P and S were on average 6 to 7% larger than all-electron PySCF's, by up to 0.6 eV, and some metals' were off by as large a share or more. A small shift whose initial- and final-state parts nearly cancel can be off by a larger one. A member with unlike atoms of an element gives the sort that its note names. Unless the quantity names an element, that atom can be of another element from one member to the next, as the one that binds comes first. Outside metals each face has its own zero, its vacuum level, so a change of binding energy between faces includes that of their potentials, and spectra wouldn't show it as it stands. Members can differ in their site and coverage, and their own records have the known errors."], "members": [{"member": "Et", "note": "1s of O in C4H10GaO3, bonded to H and O; its own record has a doubt; its sort is unchecked against measurements. Its energy was slow to settle, probably as electrons drifted into a level that the hole pulls down, so every functional's value may include some or all of that transfer.", "HSE06": 538.83, "PBEsol": 538.57}, {"member": "Me", "note": "1s of O in C2H6GaO3, bonded to H and O; its sort is unchecked against measurements", "r²SCAN": 538.74, "HSE06": 538.9, "PBEsol": 538.69}]}, {"quantity": "C 1s binding energy from the clean face's vacuum level, in eV", "methods_and_checks": ["Plane-wave PAW DFT in VASP 6.6.1, as the difference of total energies with and without a core hole, corrected on a surface for the hole's periodic images. Each functional takes the same structure, which r²SCAN+rVV10 in our DFT code relaxed, mostly from a learned potential's proposal. Each element's binding energies are tied to one measured line, so the functionals' agreement on their size shows little, and it's their changes between members that test them. The runs have a frozen core, and on our test molecules r²SCAN's 2p shifts of Al, Si, P and S were on average 6 to 7% larger than all-electron PySCF's, by up to 0.6 eV, and some metals' were off by as large a share or more. A small shift whose initial- and final-state parts nearly cancel can be off by a larger one. A member with unlike atoms of an element gives the sort that its note names. Unless the quantity names an element, that atom can be of another element from one member to the next, as the one that binds comes first. Outside metals each face has its own zero, its vacuum level, so a change of binding energy between faces includes that of their potentials, and spectra wouldn't show it as it stands. Members can differ in their site and coverage, and their own records have the known errors."], "members": [{"member": "Et", "note": "1s of C in C4H10GaO3, bonded to 2 H, C and Ga; its sort is unchecked against measurements", "r²SCAN": 289.39, "HSE06": 289.44, "PBEsol": 289.47}, {"member": "Me", "note": "1s of C in C2H6GaO3, bonded to 3 H and Ga; its sort is unchecked against measurements", "r²SCAN": 289.44, "HSE06": 289.47, "PBEsol": 289.5}], "agreement": {"margin": 0.1, "all methods": {"on_each_member's_sign": {"agree": 2, "disagree": 0}, "on_each_pair's_order": {"agree": 0, "disagree": 0, "too_close_to_tell": 1}}, "HSE06 against r²SCAN": {"on_each_member's_sign": {"agree": 2, "disagree": 0}, "on_each_pair's_order": {"agree": 0, "disagree": 0, "too_close_to_tell": 1}, "mean_difference": 0.04, "mean_absolute_difference_as_percent_of_the_mean_size": 0.0, "mean_absolute_difference_in_changes_between_members_as_percent_of_their_mean_size": null}, "PBEsol against r²SCAN": {"on_each_member's_sign": {"agree": 2, "disagree": 0}, "on_each_pair's_order": {"agree": 0, "disagree": 0, "too_close_to_tell": 1}, "mean_difference": 0.07, "mean_absolute_difference_as_percent_of_the_mean_size": 0.0, "mean_absolute_difference_in_changes_between_members_as_percent_of_their_mean_size": null}}}, {"quantity": "shift from the substrate's own line, of a surface atom that the species has changed, in eV", "methods_and_checks": ["Plane-wave PAW DFT in VASP 6.6.1, as the difference of total energies with and without a core hole, corrected on a surface for the hole's periodic images. Each functional takes the same structure, which r²SCAN+rVV10 in our DFT code relaxed, mostly from a learned potential's proposal. Each element's binding energies are tied to one measured line, so the functionals' agreement on their size shows little, and it's their changes between members that test them. The runs have a frozen core, and on our test molecules r²SCAN's 2p shifts of Al, Si, P and S were on average 6 to 7% larger than all-electron PySCF's, by up to 0.6 eV, and some metals' were off by as large a share or more. A small shift whose initial- and final-state parts nearly cancel can be off by a larger one. A member with unlike atoms of an element gives the sort that its note names. Unless the quantity names an element, that atom can be of another element from one member to the next, as the one that binds comes first. Outside metals each face has its own zero, its vacuum level, so a change of binding energy between faces includes that of their potentials, and spectra wouldn't show it as it stands. Members can differ in their site and coverage, and their own records have the known errors."], "members": [{"member": "Et", "note": "1s of surface O bonded to Si, and to Ga of the species; its sort is unchecked against measurements", "r²SCAN": -1.4, "HSE06": -1.4, "PBEsol": -1.32}, {"member": "Me", "note": "1s of surface O bonded to Si, and to Ga of the species; its sort is unchecked against measurements", "r²SCAN": -1.11, "HSE06": -1.12, "PBEsol": -1.03}], "agreement": {"margin": 0.1, "all methods": {"on_each_member's_sign": {"agree": 2, "disagree": 0}, "on_each_pair's_order": {"agree": 1, "disagree": 0}}, "HSE06 against r²SCAN": {"on_each_member's_sign": {"agree": 2, "disagree": 0}, "on_each_pair's_order": {"agree": 1, "disagree": 0}, "mean_difference": -0.005, "mean_absolute_difference_as_percent_of_the_mean_size": 0.4, "mean_absolute_difference_in_changes_between_members_as_percent_of_their_mean_size": 3.4}, "PBEsol against r²SCAN": {"on_each_member's_sign": {"agree": 2, "disagree": 0}, "on_each_pair's_order": {"agree": 1, "disagree": 0}, "mean_difference": 0.08, "mean_absolute_difference_as_percent_of_the_mean_size": 6.4, "mean_absolute_difference_in_changes_between_members_as_percent_of_their_mean_size": 0.0}}}]}